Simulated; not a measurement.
{"material": "amorphous P₅Se₇₀Te₂₅", "nominal_atomic_percent": {"P": 5.0, "Se": 70.0, "Te": 25.0}, "how_its_cells_were_made": "A learned potential (a NEP) cooled 6 melts of about 100 atoms (starting temperature 1200 K) at 0.7 K/ps, under 0.3 GPa, and another, PET-MAD, annealed them. VASP, in r²SCAN+rVV10 without spin, then relaxed each glass's atoms and volume at 0 K. The melts were cooled under a load, which was chosen to bring six trial glasses near their measured densities. So fast a quench leaves more disorder than a real glass has, and the composition may really crystallise or unmix.", "cell": "Number 5 of 6. One cell's values scatter about the glass's.", "atoms_in_the_cell": {"P": 4, "Se": 69, "Te": 25}, "structure": {"method": "A learned potential's quench, last relaxed in r²SCAN+rVV10 by our DFT code.", "cubic_cell_side_angstrom": 14.58, "positions_angstrom": {"P": [[1.25, 12.19, 3.89], [5.89, 1.3, 2.77], [4.4, 8.4, 3.21], [0.77, 11.29, 0.14]], "Se": [[7.12, 11.51, 9.15], [2.95, 5.7, 12.86], [13.75, 6.95, 9.77], [5.59, 6.49, 2.69], [6.94, 2.63, 9.02], [3.5, 9.47, 10.33], [11.16, 8.27, 2.92], [2.75, 3.71, 11.64], [9.2, 12.3, 6.52], [9.96, 10.76, 4.91], [12.96, 2.88, 4.68], [4.65, 8.47, 5.5], [6.4, 3.04, 3.97], [12.41, 10.13, 10.66], [14.22, 6.91, 12.68], [6.87, 1.21, 0.69], [3.63, 1.5, 2.43], [0.01, 13.42, 8.19], [4.5, 0.36, 12.58], [2.78, 2.93, 5.38], [6.49, 5.44, 11.41], [7.23, 5.92, 7.32], [2.67, 11.77, 5.63], [8.82, 3.83, 9.48], [3.67, 13.77, 10.73], [2.59, 1.76, 13.02], [6.99, 3.49, 0.18], [5.67, 10.94, 0.91], [13.72, 9.54, 5.39], [13.75, 11.82, 4.84], [13.76, 12.66, 1.1], [12.49, 11.37, 12.68], [11.95, 0.11, 6.34], [8.78, 8.21, 2.63], [11.21, 12.88, 7.62], [5.92, 10.07, 3.08], [14.45, 7.01, 0.56], [5.28, 6.18, 13.22], [7.03, 12.74, 12.99], [8.44, 0.84, 11.89], [9.77, 13.92, 10.56], [10.94, 0.7, 0.18], [2.41, 12.79, 14.2], [6.19, 13.92, 3.61], [10.81, 0.97, 2.41], [5.68, 11.91, 7.38], [1.11, 14.37, 4.36], [10.14, 7.32, 10.21], [10.22, 3.4, 2.68], [3.46, 5.38, 2.73], [2.49, 9.41, 5.8], [8.93, 12.29, 1.44], [10.68, 1.93, 7.16], [3.46, 2.33, 8.7], [0.42, 0.63, 9.76], [12.29, 6.25, 3.13], [12.55, 5.27, 12.49], [10.85, 7.63, 6.74], [10.13, 9.67, 10.31], [6.89, 9.06, 11.94], [4.47, 7.95, 8.78], [1.84, 12.02, 8.81], [13.63, 3.81, 0.7], [1.6, 2.16, 7.26], [13.36, 9.94, 7.69], [11.88, 14.29, 11.45], [1.92, 8.13, 0.47], [1.6, 10.05, 1.85], [9.62, 2.81, 11.61]], "Te": [[1.87, 11.94, 11.41], [3.38, 3.56, 0.93], [9.51, 4.03, 0.38], [12.77, 1.73, 10.09], [0.7, 8.91, 9.05], [7.91, 8.41, 0.19], [8.4, 7.77, 6.1], [4.24, 12.99, 1.53], [0.19, 5.91, 6.14], [0.2, 3.35, 3.0], [11.83, 5.39, 5.61], [13.34, 1.59, 14.06], [3.89, 4.95, 8.78], [11.97, 9.71, 14.56], [5.69, 11.27, 11.44], [10.31, 6.49, 12.62], [6.89, 7.45, 9.58], [5.07, 14.41, 7.51], [14.57, 4.79, 8.58], [7.75, 0.76, 7.34], [3.29, 5.36, 6.09], [0.12, 0.39, 1.85], [9.36, 10.7, 14.0], [8.77, 2.37, 5.21], [10.96, 12.05, 2.96]]}}, "density": {"method": "The volume that VASP's r²SCAN+rVV10 gave after the learned potential's quench.", "known_error": "It was about 4% under the measured density in 32 chalcogenide glasses and films.", "g_per_cm3": 4.69}, "thermal_conductivity": {"method": "Calculated by the harmonic theory of Allen and Feldman, in r²SCAN+rVV10 without spin, by our plane-wave PAW DFT code. That relaxed the cell's atoms again at its volume, to 0.003 eV/Å, and found its force constants by perturbation theory, at 300 eV and Γ. They were interpolated to 4×4×4 wavevectors, with the long-ranged forces of the Born charges. A mode's diffusivity sums its couplings to the others by the heat flux, and we gave that sum's delta function a Gaussian's standard deviation of 0.32 meV, which is four spacings of the lower half of the modes. The modes have Bose–Einstein statistics, and the structure is frozen at every temperature. Anharmonicity, the long free paths of sound waves, any electrons' heat and a film's interfaces are left out.", "known_error": "It usually reads low, and it failed its check on changes. For about 35 chalcogenide glasses and films at room temperature, it gave a median of about 0.75 of the measured value, and 0.6 to 1.15 for eight in ten. Most bulk selenides read about 0.7, as did Ge₂Sb₂Te₅, the best-measured film, while one laboratory's films and two Te-rich glasses mostly read high. It followed the changes among bulk Ge–Ga–Se glasses, but among like tellurides it did worse than assuming none. Other temperatures are unchecked, and many such glasses soften or crystallise below 600 K.", "at_300_k_w_per_m_k": 0.141, "along_x_y_and_z_at_300_k_w_per_m_k": [0.129, 0.147, 0.148], "by_temperature_w_per_m_k": {"100 K": 0.133, "150 K": 0.138, "200 K": 0.14, "250 K": 0.141, "300 K": 0.141, "400 K": 0.142, "500 K": 0.142, "600 K": 0.142}}, "dielectric_response": {"method": "Perturbation theory in r²SCAN+rVV10 by our DFT code, on one shifted k-point, with the ions' part from the harmonic modes at Γ. One soft mode can dominate that part in a cell.", "known_error": "These weren't checked against measurements, and defect levels in a quenched cell's gap can inflate them. In 99 chalcogenide cells the electronic constant was a median 6% above that of a method in VASP, and the static one 9%. In this cell, the program warned that the k-points may be too few for this response.", "electronic_dielectric_constant": 11.4, "static_dielectric_constant": 21.5, "mean_born_charges_e": {"P": 1.55, "Se": -0.55, "Te": 1.28}}, "run_times": ["r²SCAN+rVV10 relaxation, perturbation theory with a field and Allen–Feldman sums in our DFT code (98 atoms): 1,603 s on 16 vCPUs (AMD EPYC)."]}